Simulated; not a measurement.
{"material": "A free film of anatase (I4₁/amd) TiO2 with (100) faces, 6 layers of cations thick, at its crystal's own lattice, bare", "series": ["A free film of anatase (I4₁/amd) TiO2 with (100) faces, at its crystal's own lattice, bare. What changes is the thickness."], "method": "Plane-wave PAW DFT in VASP 6.6.1, with static nuclei and a 600 eV cutoff, on a neutral periodic film of Ti12O24 with 14 Å of vacuum and a dipole correction. It was cut from the crystal's r²SCAN+rVV10 structure (indexed on a cell of 3.775, 3.775 and 9.530 Å at 90.0°, 90.0° and 90.0°), with a face of 3.775 × 9.530 Å at 90.0°. Energies are on a 3×1 k-mesh that is shifted off Γ. Levels are on a 4×2 one with Γ, which can miss a band's edge, and so are HSE06's energies, as differences from r²SCAN+rVV10's. One-shot HSE06 is HSE06's energy and levels on r²SCAN+rVV10's orbitals, without self-consistency. There is no vibrational energy, substrate or electrode. The learned potential PET-MAD, with an electrostatic term of ours, relaxed 208 arrangements of a face on 1 cut between the layers of cations, with the inside held, and then 10 whole films. With its steps, r²SCAN+rVV10 relaxed 1 structure. No larger cell was searched, and no other phase unless the film fell into it. Every atom was free, with no symmetry. The other functionals' values are single points on that structure and on its crystal's. By our own marks, a film keeps its phase if at most a twentieth of its middle layers' bonds break, as few are new, and as vectors they lie within 0.35 Å of the crystal's on average. A bond that moves by over 1.2 Å counts as broken.", "known_errors": ["r²SCAN+rVV10's bare surface energies, as means over Wulff shapes, against 17 measured on oxides, nearly all by calorimetry on powders: 28% off on average (our mark is 25%), and 7 are too large in size; the changes between them are 79% off (mark 50%), and 37 of 49 go the right way. This missed our marks. The measurements disagree too: monoclinic ZrO2 has 3.45 J/m² by its heat of solution (Radha et al., 2009), and 1.93 by that of adsorbing water (Drazin and Castro, 2015).", "r²SCAN+rVV10's shifts of the outer atoms, against 18 from diffraction on TiO2, Al2O3, MgO and ZnO: 64% off on average (our mark is 40%), and 12 are too large in size; 16 of 18 have the right sign. This missed our marks.", "The crystals' ionisation energies in HSE06, one-shot or self-consistent, against 9 from photoemission on oxides and GaN: 7% off on average (our mark is 10%), and 3 are too large in size; the changes between them are 71% off (mark 50%), and 24 of 27 go the right way. This missed our marks.", "A search with twice the effort, from another seed, found a lower form, by over 0.02 J/m², in 0 of 40 bare films that keep their phase. The largest gain was 0.00 J/m², or 0% of their mean surface energy.", "The records give the forms so found, but a film with no such start may have missed as much.", "In PBEsol, Quantum ESPRESSO's energies for each area differ from VASP's by 1.1% on average, in 82 of our bare films.", "On average over the 83 of our bare TiO2 films that had both, one-shot HSE06 differs from self-consistent HSE06 by 1.2% in the energy for each area, -0.04 eV (-0.4%) in the ionisation energy and +0.40 eV (+10.1%) in the gap.", "All these functionals put the anatase, brookite and α-PbO₂-type crystals under rutile, but calorimetry has the first two 27 and 7 meV per cation over it (Ranade et al., 2002), so comparisons of TiO2's phases are biased against rutile."], "thickness_at_the_crystal's_density_nm": 1.13, "r²SCAN+rVV10_phase": "Of the 36 bonds that its middle has as cut, it has broken 0, and it has made 0 new. As vectors they lie 0.11 Å from the crystal's. The coordination there is 5.9. So it keeps its phase.", "energies": {"about": "The film's energy over that of its crystal, for the area of its two faces, so it's their mean.", "surface_energy_J_per_m2": {"r²SCAN+rVV10": 0.946, "r²SCAN": 0.762, "PBEsol": 0.671, "LDA": 0.882, "one-shot HSE06": 0.666, "spread_as_percent_of_the_main_value": 30}, "the_compound's_usual_phase": "rutile (P4₂/mnm)", "the_film's_energy_over_that_phase's_crystal_meV_per_cation": {"r²SCAN+rVV10": 349.7, "r²SCAN": 242.8, "PBEsol": 187.8, "LDA": 294.3, "one-shot HSE06": 158.8}, "its_own_crystal's_part_of_that_meV_per_cation": {"r²SCAN+rVV10": -4.3, "r²SCAN": -42.5, "PBEsol": -63.4, "LDA": -35.8, "one-shot HSE06": -90.5}}, "r²SCAN+rVV10_stress": {"about": "The film's stress beyond its crystal's, as the mean of its two faces. It's positive where a face would shrink, and x is along the cell's first axis.", "surface_stress_N_per_m": {"xx": 2.2, "yy": 0.83, "xy": 0.0}}, "levels_eV": {"the_top's_vacuum_over_the_bottom's": {"r²SCAN+rVV10": 0.0, "r²SCAN": 0.0, "PBEsol": 0.0, "LDA": 0.0}, "about_the_edges": "Against the vacuum beside each face. The film's own edges are its last filled and first empty levels, wherever in the film they lie. The crystal's edges are those of the bulk, placed by the mean potential at the middle layers' cations, so they leave out surface states and confinement.", "the_film's_own_edges": {"r²SCAN+rVV10": {"top": {"ionisation_energy": 7.42, "electron_affinity": 4.74}, "bottom": {"ionisation_energy": 7.42, "electron_affinity": 4.74}, "gap": 2.68}, "one-shot HSE06": {"top": {"ionisation_energy": 8.11, "electron_affinity": 3.92}, "bottom": {"ionisation_energy": 8.11, "electron_affinity": 3.92}, "gap": 4.2}}, "the_crystal's_edges": {"r²SCAN+rVV10": {"top": {"ionisation_energy": 7.44, "electron_affinity": 4.89}, "bottom": {"ionisation_energy": 7.44, "electron_affinity": 4.89}, "gap": 2.55}, "one-shot HSE06": {"top": {"ionisation_energy": 8.13, "electron_affinity": 4.08}, "bottom": {"ionisation_energy": 8.13, "electron_affinity": 4.08}, "gap": 4.06}}}, "r²SCAN+rVV10_structure": {"about": "Coordinations are Hoppe's effective ones, with their weighted bond lengths. An anion's charge is Bader's, with its hydrogens'. A face's anions are those down to 1.2 Å under its outer layer of cations.", "space_group_within_0.05_A": "Pmna", "its_cut_leaves_two_like_faces": true, "the_crystal": {"coordination": 6.0, "bond_A": 1.945, "bader_charge_e": 2.36, "anions": ["4 O on 3 cations at 1.95 Å, -1.18 e"]}, "layers_of_cations_from_the_top": {"coordination": [4.5, 5.6, 5.9, 5.9, 5.6, 4.5], "bond_A": [1.881, 1.948, 1.94, 1.94, 1.948, 1.881], "bader_charge_e": [2.28, 2.33, 2.36, 2.36, 2.33, 2.28]}, "spacings_between_them_A": [1.585, 2.159, 1.654, 2.159, 1.585], "their_changes_from_the_crystal's_percent": [-16.0, 14.4, -12.4, 14.4, -16.0], "each_face's_anions_and_any_foreign_ones_inside": {"top": ["2 O on 2 cations at 1.83 Å, -1.03 e", "2 O on 3 cations at 1.99 Å, -1.25 e"], "bottom": ["2 O on 2 cations at 1.83 Å, -1.03 e", "2 O on 3 cations at 1.99 Å, -1.25 e"]}, "cell_A": [[3.775, 0.0, 0.0], [0.0, 9.53, 0.0], [0.0, 0.0, 23.8]], "fractional_positions": {"O": "0.4999 0.7110 0.7064; 0.9999 0.5386 0.7062; 0.9999 0.9421 0.6991; 0.4998 0.3076 0.6991; 0.4998 0.0426 0.6222; 0.9998 0.2071 0.6221; 0.9998 0.7801 0.6179; 0.4999 0.4695 0.6179; 0.9998 0.9542 0.5417; 0.4997 0.2954 0.5417; 0.4998 0.7083 0.5367; 0.9998 0.5413 0.5366; 0.4997 0.0413 0.4633; 0.9997 0.2083 0.4633; 0.9997 0.7954 0.4583; 0.4997 0.4542 0.4582; 0.9996 0.9695 0.3821; 0.4996 0.2801 0.3821; 0.4996 0.7071 0.3778; 0.9996 0.5426 0.3778; 0.9995 0.8075 0.3009; 0.4996 0.4421 0.3008; 0.4995 0.0386 0.2937; 0.9995 0.2110 0.2936", "Ti": "0.9998 0.7522 0.6921; 0.4999 0.4975 0.6920; 0.9998 0.9992 0.6255; 0.4998 0.2505 0.6254; 0.9997 0.7490 0.5348; 0.4998 0.5006 0.5347; 0.9997 0.0005 0.4653; 0.4997 0.2490 0.4652; 0.9996 0.7505 0.3745; 0.4996 0.4992 0.3745; 0.9996 0.9974 0.3080; 0.4995 0.2522 0.3079"}}, "run_times": ["a crystal's r²SCAN+rVV10 relaxation in VASP, with steps from PET-MAD, 2 runs (6 atoms): 218 to 370 s each on 8 vCPUs (AMD EPYC, Intel Xeon).", "a search of the faces with the learned potential PET-MAD, 2 runs (36 atoms): 108 to 168 s each on 16 vCPUs (Intel Xeon).", "a film's r²SCAN+rVV10 relaxation in VASP, with steps from PET-MAD (36 atoms): 713 s on 16 vCPUs (AMD EPYC).", "a film's single points in VASP, in r²SCAN+rVV10, r²SCAN, PBEsol and the LDA, with Bader's charges by critic2 (36 atoms): 714 s on 16 vCPUs (Intel Xeon).", "a film's one-shot HSE06 single point in VASP, after one in r²SCAN+rVV10 (36 atoms): 753 s on 16 vCPUs (AMD EPYC).", "a crystal's single points in VASP, in r²SCAN+rVV10, r²SCAN, PBEsol and the LDA, with Bader's charges by critic2, 3 runs (6 atoms): 139 to 302 s each on 8 vCPUs (AMD EPYC).", "a crystal's one-shot HSE06 single point in VASP, after one in r²SCAN+rVV10, 3 runs (6 atoms): 133 to 351 s each on 8 vCPUs (AMD EPYC)."]}